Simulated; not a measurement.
{"film": "amorphous Ga–Zn oxide (Ga:Zn = 1:5)", "defect": "two H in an oxygen vacancy", "series": "Pairs of H in oxygen vacancies in amorphous Ga–Zn oxide (Ga:Zn = 1:5), from site to site", "method": "Plane-wave PAW DFT in our DFT code, at the one k-point (¼, ¼, ¼) and at the film's own fixed lattice. r²SCAN found the structures, with the middle of a smooth cutoff at 330 eV in the searches and then at 540 eV. HSE06, DD-PBE0 and HISS are single points at those structures, at 510 eV. DD-PBE0 has 1/ε∞ = 0.288 of exact exchange, by the film's calculated ε∞, and HISS is a double range-separated hybrid. An even number of electrons was relaxed without spin, and then tested for a lower magnetic state in r²SCAN, but in the hybrids only at saddles with a narrow gap. \"HSE06, relaxed\" is no single point, but has each structure converged again in HSE06. At each charge DFT relaxed starting structures about the site, and for a full shell that stayed there a learned potential proposed more. The lowest form at the site was taken, which needn't be the lowest in the cell. Where hops were searched, it then settled, step by step, into any lower minimum that it reaches with its electrons kept, either over less than 0.2 eV or, if that minimum is no hop away, by a way no higher than its lowest hop. Values are for the settled form unless they say otherwise. At charge 0 only forms with both H on metals were searched, and others may lie lower. At +2, which was searched less widely, the pair is H₂, or one H on metal with a hydroxyl near it. A formation energy has the Fermi level at the conduction edge, counts O from ½O₂ and H from ½H₂ at rest, and has Kumagai and Oba's correction for a charge's images. A level (q/q′) is the Fermi level at which those charges tie. Levels are counted from the same method's conduction edge in the perfect cell, with its atoms at rest, so a negative one is in the gap and a positive one in the band. That edge is at Γ, from a 2×2×2 mesh. Electrons that spread over more than a quarter of the atoms are the band's, and give no value. Atoms' shares and charges, lengths and harmonic wavenumbers are r²SCAN's. A free energy adds the ideal gas and three modes for each atom that comes or goes, and no other change in the film's vibrations or edges. To see whether the glass itself had relaxed, each full shell's form was undone, with any missing O put back in the best of up to 25 holes. A form one hop away wasn't, and may include such a gain. It's the end of one of the lowest few hops, and others may end lower. In, Ga and Zn count as bonded to O within 2.65, 2.35 and 2.5 Å, and to H within 2.45, 2.2 and 2.25. A bond to O is broken or made if it passes that by 0.15 Å on both sides. Coordinates are in Å from the O, the vacant site, the H or the middle of two H.", "film's_making": "The film is modelled by 7 cubic, periodic and stoichiometric cells of 150 atoms, with no surface and no hydrogen of their own. A learned potential cooled each from a melt, at 30 K/ps from 1,900 to 700 K, at no pressure. Most compositions were cooled more slowly, but those like this one then tend to crystallise. 1 more of this film's cells was dropped for beginning to crystallise. r²SCAN relaxed the cells to zero pressure, though a cube keeps a shear stress of about 1 GPa, and aged them: it put a vacancy (neutral, and +2) or a proton at each O, or a hydride beside each metal atom, relaxed, undid that and relaxed again, and kept any form that was over 0.04 eV lower with no O–O or metal–metal bond. A wider search can still find lower ones. A sputtered or ALD film isn't made so, and its structure may differ.", "known_errors": "At 34 sites r²SCAN's search was repeated with twice the effort and another seed. Of their 60 forms, 49 kept their energy within 0.05 eV. Seven came out lower, by up to 0.4 eV (about 30% of r²SCAN's gap), and four higher, by up to 0.75. Forms in five compositions were relaxed again in cells eight times as large, in r²SCAN at the lower cutoff and with no new search. Some bare vacancies then gave their electrons to the band, and fell by 0.4 to 1.5 eV (30% of r²SCAN's gap or more), so the small cell can hold forms that a film wouldn't. They were all three neutral ones whose filled level lay within 0.3 eV of the conduction edge, three of 13 from there to 0.7, and seven of nine at +1 within 0.6, but none of 13 deeper forms. With electrons kept at the defect, 39 levels moved by 0.05 eV (root mean square; 4% of that gap), and 81 formation energies by 0.06, but 20 others, in which more than five atoms move over 0.5 Å, by 0.18 (15%). At the same structures, 16 r²SCAN levels differed in VASP by 0.04 eV, and 40 formation energies by 0.07 (root mean squares; 3 and 5% of the gap). From each method's conduction edge, 29 levels lay on average 0.57 eV higher in r²SCAN than in the RPA with G₀W₀'s edge, and 0.40 higher in HSE06 (19 and 14% of G₀W₀'s gap). DD-PBE0's and HISS's differed from the RPA's by 2 and 5% of it (root mean squares), though their gaps are 17% wider.", "lab_check": "We found no measured thermodynamic level or formation energy of this defect in an amorphous film, so those and their trends with composition are unchecked. HSE06's gap of amorphous InGaZnO₄ is 21% under measured ones, and DD-PBE0's and HISS's are 8 to 9% over.", "cell": {"atoms": "Ga12 Zn60 O78", "side_Å": 12.41, "film's_density_g/cm³": 5.27}, "site": "cell 3, site 84 (Ga2Zn), an O that was chosen at random, apart from its cell's others", "that_O_in_the_perfect_film": {"its_metals_(and_how_many_O_each_has)": "Ga at 1.82 Å (4 O), Ga at 1.84 Å (4 O), Zn at 1.98 Å (4 O)", "Bader_charge_e": -1.34, "electron's_potential_energy_over_the_mean_at_O_eV": -0.28, "atoms_within_3.5_Å_xyz": "O 0.00 0.00 0.00; Ga 0.38 -0.55 -1.69; Ga -1.57 -0.25 0.93; Zn 1.41 1.14 0.79; O -0.99 -1.55 2.13; O 0.88 1.02 -2.54; O 0.68 0.83 2.69; O 1.69 -1.84 -1.52; Zn 2.16 -1.92 0.45; O -1.17 -0.91 -2.60; O 2.98 -0.08 0.45; O -2.98 -0.47 -0.26; O -2.19 1.29 1.73; O 1.34 2.98 0.17; Zn 0.63 2.87 -1.65; Ga 0.50 -1.02 3.22"}, "cell's_gap_eV": {"r²SCAN": 1.32, "HSE06": 2.51, "DD-PBE0": 3.58, "HISS": 3.39, "HSE06, relaxed": 2.53}, "calculated_static_permittivity_in_the_correction": 11.1, "charges": [{"charge": "+2", "starting_structures": "31, of which 2 went to another place or bonding", "hydrogen_is": "one H on metal and a hydroxyl", "hydrogen": [{"nearest_O_Å": 2.74, "its_metals": "Ga at 1.62 Å (3 O), Zn at 1.90 Å (3 O)", "other_H_Å": 4.237, "Bader_charge_e": -0.45}, {"nearest_O_Å": 0.966, "next_O_Å": 2.21, "between_those_O_Å": 2.68, "nearest_O's_metals": "Zn at 1.99 Å (4 O), Zn at 1.99 Å (4 O), Zn at 2.03 Å (4 O)", "other_H_Å": 4.237, "Bader_charge_e": 0.59}], "from_the_chosen_site_Å": 2.04, "film's_change": {"furthest_move": "Zn by 1.31 Å", "move_over_0.5_Å": "1 Zn, 1 Ga and 1 O", "bonds_broken": "2 Zn–O", "bonds_made": "1 Ga–O"}, "atoms_within_3.5_Å_xyz": "O -0.44 0.36 1.88; H 0.75 1.97 -0.24; H -0.75 -1.97 0.24; Ga 1.00 1.42 -1.74; Ga -1.81 1.41 1.26; O 2.28 0.08 -1.67; O -0.42 -2.80 -0.12; O -0.52 0.96 -2.68; Zn 2.90 -0.03 0.24; O -2.31 1.72 -0.49; Ga -0.86 -1.25 2.89; Ga 1.11 0.95 2.95; Zn 1.55 -3.05 -0.21; O 2.86 -1.89 0.58", "H's_wavenumbers_cm⁻¹": [3737, 1683, 865, 793, 703, 640], "formation_energy_eV": {"r²SCAN": 2.99, "HSE06": 3.33, "DD-PBE0": 4.24, "HISS": 4.16, "HSE06, relaxed": 3.35}, "of_which_the_images'_correction_in_r²SCAN_eV": 0.54, "to_add_for_a_free_energy_eV": {"for its H, against 0.05 bar of H₂": {"100 °C": 0.75}, "note": "Those two gases can't be in equilibrium together. In H₂, water sets a far lower potential for O, which wasn't calculated."}}, {"charge": "+1", "starting_structures": "2, of which 1 trapped their charge elsewhere in the film and 1 gave electrons to the conduction band", "no_form": "r²SCAN found none here, and the hybrids weren't tried."}, {"charge": "0", "starting_structures": "39, of which 1 went to another place or bonding", "hydrogen_is": "two H on metals", "hydrogen": [{"nearest_O_Å": 2.709, "its_metals": "Ga at 1.62 Å (3 O), Zn at 1.81 Å (3 O)", "other_H_Å": 3.021, "Bader_charge_e": -0.45}, {"nearest_O_Å": 2.702, "its_metals": "Zn at 1.66 Å (3 O), Zn at 1.68 Å (3 O)", "other_H_Å": 3.021, "Bader_charge_e": -0.41}], "from_the_chosen_site_Å": 1.47, "film's_change": {"furthest_move": "O by 1.56 Å", "move_over_0.5_Å": "11 O, 4 Zn and 1 Ga", "bonds_broken": "1 Ga–O and 8 Zn–O", "bonds_made": "2 Ga–O and 5 Zn–O"}, "atoms_within_3.5_Å_xyz": "H 0.52 -1.11 0.88; H -0.52 1.11 -0.88; Ga 0.79 -1.61 -0.64; Zn 1.07 1.54 -0.70; O 1.74 -0.25 -1.43; Zn 1.76 -0.05 1.67; O -0.83 -1.98 -1.44; Zn -1.02 0.62 -2.41; O 1.71 1.81 1.14; O -2.75 -1.34 0.78; Ga -2.58 -1.57 -1.03; O -2.85 0.07 -1.84", "H's_wavenumbers_cm⁻¹": [1712, 1562, 1082, 969, 628, 555], "formation_energy_eV": {"r²SCAN": 4.02, "HSE06": 4.08, "DD-PBE0": 4.11, "HISS": 4.29, "HSE06, relaxed": 4.07}, "to_add_for_a_free_energy_eV": {"note": "Those two gases can't be in equilibrium together. In H₂, water sets a far lower potential for O, which wasn't calculated."}}], "level_(+2/0)_from_the_conduction_edge_eV": {"r²SCAN": 0.51, "HSE06": 0.37, "DD-PBE0": -0.07, "HISS": 0.07, "HSE06, relaxed": 0.36}, "stable_charge_at_the_conduction_edge,_before_any_hop": {"r²SCAN": "+2", "HSE06": "+2", "DD-PBE0": "0", "HISS": "+2", "HSE06, relaxed": "+2"}, "those_methods_agree_on_it": false, "formation_energy_of_this_site's_vacancy_with_no_H,_before_any_settling_elsewhere,_by_charge_eV": {"+2": {"r²SCAN": 3.82, "HSE06": 4.17, "DD-PBE0": 5.14, "HISS": 5.16, "HSE06, relaxed": 4.18}, "0": {"r²SCAN": 4.05, "HSE06": 3.88, "DD-PBE0": 3.98, "HISS": 4.35, "HSE06, relaxed": 3.88}}, "energy_of_filling_it_from_H₂,_for_each_H,_with_electrons_at_the_conduction_edge_eV": {"from charge 0 to 0": {"r²SCAN": -0.01, "HSE06": 0.1, "DD-PBE0": 0.06, "HISS": -0.03, "HSE06, relaxed": 0.1}, "from charge +2 to 0": {"r²SCAN": 0.1, "HSE06": -0.04, "DD-PBE0": -0.52, "HISS": -0.43, "HSE06, relaxed": -0.06}}, "notes": ["At charge 0, the film doesn't go back once the defect is undone, but in r²SCAN stays 0.37 eV over where it began."], "note_on_the_runs": "A run of rough relaxations has up to four, with the time of all and the steps of the longest.", "run_times": ["rough r²SCAN relaxations of a search, in our DFT code, 30 runs (150 to 151 atoms): 62 to 1,832 s each on 4 vCPUs (AMD EPYC, Intel Xeon).", "relaxations with a learned potential, and not DFT, 2 runs (151 atoms): 5 to 6 s each on one shared H100.", "r²SCAN relaxation and single point, in our DFT code, 4 runs (150 to 151 atoms): 196 to 597 s each on 8 vCPUs (Intel Xeon).", "single points in HSE06, DD-PBE0, HISS, with the search for lower states, in our DFT code, 3 runs (150 to 151 atoms): 39 to 57 s each on one H100.", "HSE06 relaxation and single point, in our DFT code, 3 runs (150 to 151 atoms): 20 to 26 s each on one H100.", "r²SCAN force constants by finite differences, in our DFT code, 3 runs (150 to 151 atoms): 196 to 762 s each on 8 vCPUs (AMD EPYC, Intel Xeon).", "the molecule O₂ in each method, in our DFT code (2 atoms): 270 s on 8 vCPUs (AMD EPYC).", "the molecule H₂ in each method, in our DFT code (2 atoms): 46 s on one H200.", "single points in r²SCAN, HSE06, DD-PBE0, HISS, with the search for lower states, in our DFT code (150 atoms): 154 s on one H100.", "single points in HSE06, with the search for lower states, in our DFT code (150 atoms): 33 s on one H100."]}